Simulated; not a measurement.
{"formula": "ZnAs2", "space_group": "P4_32_12", "property": "point defect", "of": {"defect": "As vacancy", "site": ["As", "8b", 0.004, 0.9796, 0.8736]}, "method": {"name": "DD-RSH-CAM supercell at one k-point, with the atoms held where r²SCAN left them after a search in PBEsol, and corrected for its size", "program": "VASP 6.6.1, with our DFT code for the band gap and the permittivities, and pydefect 0.10.1 for the correction"}, "notes": ["The remaining notes are on the crystal's structure and ground state.", "The gap in r²SCAN is typically 20 to 30% too narrow, by our tests."], "caution": "Some of these results are doubtful; see the notes after them.", "structure": {"cell": {"a": 5.378, "c": 19.338}, "sites": [["Zn", "8b", 0.14, 0.3498, 0.1983], ["As", "8b", 0.004, 0.9796, 0.8736], ["As", "8b", 0.1728, 0.6886, 0.4455]], "relaxed_in": "r²SCAN", "starting_structure": "a guess, made by putting other elements into another crystal's structure, and relaxing or resizing it with learned potentials"}, "values": {"host_band_gap_eV": 1.73, "stable_charges": [1, 0, -1], "transition_levels": [{"charges": "+1/0", "above_valence_band_eV": 0.69, "below_conduction_band_eV": 1.04}, {"charges": "0/-1", "above_valence_band_eV": 0.99, "below_conduction_band_eV": 0.74}]}, "ground_state": {"method": "r²SCAN", "program": "our DFT code", "energy_above_hull_meV_per_atom": 0, "magnetic_order": "none"}, "notes_on_the_results": {"notes": ["Charges from +3 to −1 were calculated, in a supercell of 96 atoms whose images lie 10.8 Å apart. There, at one mean-value k-point, away from Γ, VASP relaxed 15 defect structures with PBEsol, and then, with r²SCAN, the best at each charge that the defect held. A relaxation stops, often at its first step in the second functional, once it is predicted to gain under 4 meV more in the first or 8 meV in the second, and that gain is counted. One that runs out of steps may have up to 50 meV left. The size correction (after Kumagai and Oba) uses a static permittivity of 11.2 to 12.0 by axis. Of two sites it is on the one that is lowest at a charge of +1, by 0.27 eV in PBEsol. Its other charges were started only there, and on another site its levels may differ.", "VASP then ran DD-RSH-CAM on three of the defect's structures and on the perfect cell, with the atoms held. Those are the states that were stable in r²SCAN or might become so, and the hybrid hasn't tested any other charge. The valence-band top is the perfect cell's highest level, moved by r²SCAN's step from its k-point to the true top, and the gap of 1.7 eV is DD-RSH-CAM's by our DFT code. DD-RSH-CAM's share of exact exchange falls from 100% at short range to 9% at long range, which is the inverse of the crystal's electronic permittivity, and is half way between at 0.4 Å.", "As the Fermi level rises through the gap, the defect's charge goes from +1 to 0, then −1. (+1/0) lies 0.69 eV above the valence-band top and 1.04 eV below the conduction-band bottom. (0/−1) lies 0.99 eV above the valence-band top and 0.74 eV below the conduction-band bottom.", "Counting from the valence-band top, the study from r²SCAN's energies, in HSE06's gap of 1.7 eV, has (+1/0) at 0.48 eV; (0/−1) at 0.96 eV. That puts (+1/0) 1.25 eV and (0/−1) 0.77 eV below HSE06's conduction-band bottom.", "At a charge of +1, its 2 nearest As (at first 2.40 to 2.45 Å away) move about 0.5 Å inwards, and its 2 nearest Zn (at first 2.47 Å away) move about 0.45 Å outwards, and two As have formed a bond of 2.84 Å. At a charge of 0, with one unpaired electron and 67% of the atoms' spin on two As, its 2 nearest As (at first 2.40 to 2.45 Å away) move by 0.2 to 0.4 Å inwards, and its 2 nearest Zn (at first 2.47 Å away) move about 0.35 Å outwards. At a charge of −1, its 2 nearest As (at first 2.40 to 2.45 Å away) move by 0.2 to 0.4 Å inwards, and its 2 nearest Zn (at first 2.47 Å away) move by up to 0.4 Å outwards and 0.5 Å inwards.", "Another form of this crystal is 4 meV per atom lower, so this one may be unstable to a distortion that this supercell can't hold."], "on_the_method": {"known_error": "This sort of defect wasn't checked systematically, but donors' levels deeper than 0.1 eV were 0.4 eV from measured ones on average, and anion vacancies' 0.2 eV."}}, "run_times": {"this_property": ["Our DFT code, r²SCAN DFPT permittivity and Born charges with their ground state (24 atoms, 50 k-points, 144-point k-mesh for the density and further k-points of its own for the field's response): 2.8 min on 16 vCPUs (AMD EPYC).", "Our DFT code, RPA@r²SCAN dielectric matrix at one q-point with its ground state (24 atoms, 2 k-points, 2,333 empty bands, 100 eV screening cutoff): 1.9 min on 16 vCPUs (AMD EPYC).", "Our DFT code, DD-RSH-CAM single point (24 atoms, 36 k-points): 3.9 min on 32 vCPUs (AMD EPYC).", "Our DFT code, DD-RSH-CAM's screened stand-in single point with band energies (24 atoms, 36 k-points, bands at 2 k-points): 5.2 min on 32 vCPUs (AMD EPYC).", "Our DFT code, r²SCAN single point (24 atoms, 18 k-points): 18 s on 4 vCPUs (AMD EPYC).", "Our DFT code, HSE06 single point with band energies (24 atoms, 36 k-points, bands at 2 k-points): 3.9 min on 32 vCPUs (AMD EPYC).", "Our DFT code, r²SCAN single point with band energies (24 atoms, 36 k-points, bands at 4 k-points): 36 s on 4 vCPUs (AMD EPYC).", "Our DFT code, r²SCAN DFPT Γ-point phonons, permittivity and Born charges with their ground state (24 atoms, 50 k-points, 144-point k-mesh for the density and further k-points of its own for the field's response): 5.0 min on 16 vCPUs (AMD EPYC).", "pydefect, finite-size charge corrections, 16 runs: 2 s each on 4 vCPUs, summing to 32 s.", "Its runs, timed or not, include those on the perfect crystal, and the semilocal search for the defect's structures."]}}